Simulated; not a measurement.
{"formula": "Ag3PuI2F6", "space_group": "C2/m", "property": "electric field gradients and quadrupole couplings", "method": {"name": "r²SCAN+U (U = 1 eV on Pu)", "program": "dft", "known_error": "In our tests on 74 crystals, none a known magnet or with a U, 83 quadrupole couplings lay typically 10% from the measured ones, but small ones can be far off, and in four salts with nearly degenerate d orbitals Fe's Mössbauer splittings were mostly 1.6 to 3 times too large."}, "notes": ["The gradients are for atoms at rest. Vzz is the tensor's principal value of largest size. A coupling is the size of eQVzz/h, for the isotope's tabulated quadrupole moment Q (Stone, IAEA, INDC(NDS)-0833, 2021). A site's number counts its element's sites in the structure's order.", "Spin–orbit coupling is left out, which can move the gradients at and beside Pu and I. In our tests it moved some heavy elements' by next to nothing, and Bi's in Bi₂Se₃ by over half.", "The gradients are those of the magnetic state, whose order, uneven filling of the orbitals or slight distortion can give a site a gradient or an asymmetry that the structure's symmetry forbids. Where it makes a site's atoms differ, the largest is given. An NQR line leaves out the hyperfine field of that order, which would split it.", "The remaining notes are on the crystal's structure and ground state.", "The ground state's two gaps alone don't show whether spin–orbit coupling has inverted the bands.", "r²SCAN+U can choose the wrong magnetic order, or give one to a crystal that really has none."], "caution": "The crystal's structure or ground state is in some doubt; see the notes after the results.", "structure": {"cell": {"a": 14.567, "b": 7.293, "c": 4.961, "beta": 91.9}, "sites": [["Ag", "2a", 0, 0, 0], ["Ag", "4f", 0.25, 0.25, 0.5], ["Pu", "2d", 0, 0.5, 0.5], ["I", "4i", 0.1864, 0, 0.1368], ["F", "4i", 0.3759, 0, 0.6941], ["F", "8j", 0.0527, 0.2935, 0.7483]], "relaxed_in": "r²SCAN+U (U = 1 eV on Pu)", "starting_structure": "a calculated one from the Alexandria database"}, "values": {"sites": {"Ag1": {"Vzz_1e21_V_per_m2": -7.93, "asymmetry": 0.75}, "Ag2": {"Vzz_1e21_V_per_m2": -13.0, "asymmetry": 0.35}, "Pu": {"Vzz_1e21_V_per_m2": null}, "I": {"Vzz_1e21_V_per_m2": 22.3, "asymmetry": 0.74, "Vzz_axis": "at 45° to its shortest bond (to Ag)", "isotope": "127I", "quadrupole_coupling_size_MHz": 372, "highest_NQR_line_MHz": 103}, "F1": {"Vzz_1e21_V_per_m2": 6.74, "asymmetry": 0.08}, "F2": {"Vzz_1e21_V_per_m2": 7.8, "asymmetry": 0.16}}}, "ground_state": {"method": "r²SCAN+U", "program": "dft", "energy_above_hull_meV_per_atom": 114, "magnetic_order": "ferromagnetic", "kind_of_order_is_decided_in_this_method": false}, "notes_on_the_results": {"notes": ["In 10²¹ V/m², Vzz comes out as +18.4 (asymmetry 0.35) at Pu. That isn't given as a value, since the f shell may be partly filled, and this calculation can't be relied on for which of its orbitals are filled.", "By Löwdin's projections, I's p orbital along the axis of Vzz holds 1.70 electrons, and the two across it 1.82 each on average. These counts move charge from anions to cations, so they compare only between sites with like neighbours, and to about 0.03 electron. In our tests an imbalance of under 0.2 electron followed the gradient poorly.", "The remaining notes are on the crystal's structure and ground state.", "The ground state's moments on plutonium are the spins alone, without the orbital moments that spin–orbit coupling brings. The real moments on plutonium, and their order, may be quite different, or they may vanish.", "The magnetic order is undecided, since the lowest states are too close to rank with confidence.", "The electrons with a U may settle in several states, and this is the lowest that a search found in this cell."]}, "run_times": {"this_property": ["r²SCAN+U single point with electric field gradients, 2 runs (12 atoms, spin-polarised): 85 s (360 k-points) and 3.6 min (784 k-points) on 16 vCPUs (Intel Xeon).", "r²SCAN+U single point (12 atoms, 384 k-points, spin-polarised): 2.5 min on 16 vCPUs (Intel Xeon).", "Together these used 2.0 vCPU-hours."]}}